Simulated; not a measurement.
{"formula": "AgCd2InSe4", "space_group": "I-42m", "property": "piezoelectric response", "method": {"name": "r²SCAN+rVV10, from the Berry phases and stresses of strained cells, the Born charges and the vibrations at Γ, at 0 K, with the response to a field in r²SCAN", "program": "dft", "known_error": "In our tests of r²SCAN on three crystals like wurtzite, d₃₃ was 2 to 20% from the measured one, and a soft crystal's coefficients, or those whose electrons' and atoms' parts largely cancel, can be much further off."}, "notes": ["The coefficients are the independent ones of one domain, in Voigt's notation, with x along a and y in the plane of a and b. e is for a held strain, and d for a free crystal.", "The remaining notes are on the crystal's structure and ground state.", "r²SCAN+rVV10 puts Cu's and Ag's filled d levels too high, so such a compound's gap is typically 0.6 to 1.1 eV too narrow, and can close."], "caution": "Some of these results are doubtful; see the notes after them.", "values": {"largest_longitudinal_e_C_per_m2": null, "largest_longitudinal_d_pC_per_N": null, "largest_shear_d_pC_per_N": null, "size_of_hydrostatic_d_pC_per_N": null, "largest_longitudinal_g_mV_m_per_N": null, "largest_thickness_coupling_k2_percent": null, "largest_shear_thickness_coupling_k2_percent": null, "largest_clamped_film_e31f_C_per_m2": null, "largest_harvesting_figure_GPa": null, "e_C_per_m2": null, "d_pC_per_N": null}, "structure": {"cell": {"a": 6.115, "c": 11.983}, "sites": [["Ag", "2a", 0, 0, 0], ["Cd", "4d", 0, 0.5, 0.25], ["In", "2b", 0, 0, 0.5], ["Se", "8i", 0.2468, 0.2468, 0.3769]], "relaxed_in": "r²SCAN+rVV10", "starting_structure": "a calculated one from the Alexandria database"}, "ground_state": {"method": "r²SCAN+rVV10", "program": "dft", "energy_above_hull_meV_per_atom": 1, "magnetic_order": "none"}, "notes_on_the_results": {"notes": ["The numbers that follow are only as calculated, and are too unsure to count as results. The response to a field didn't converge with the k-points. The DFT code puts the error of ε∞ at 0.53.", "Piezoelectric stress coefficients, with x along a and y in the plane of a and b: e₁₄ = −0.24 and e₃₆ = −0.20 C/m². Strain coefficients, for a free crystal, as calculated but too unsure to count: d₁₄ = −12.2 and d₃₆ = −9.7 pC/N.", "Elastic constants, with the atoms free and no field: C₁₁ = 64.6, C₁₂ = 49.6, C₁₃ = 49.2, C₃₃ = 63.1, C₄₄ = 19.6 and C₆₆ = 20.4 GPa.", "The longitudinal e is largest in size along (x, y, z) = (0.58, 0.58, 0.58), at −0.26 C/m². Of that, +0.72 comes from the electrons with the atoms held, and −0.98 from the atoms' shifts.", "A plate's most nearly longitudinal thickness vibration has a coupling k² of up to 0.9%, with the plate's normal along (x, y, z) = (0.58, 0.58, 0.58). Along it, the static permittivity with the cell held is 10.5, and the stiffness against stretching is 81 GPa. A shear thickness vibration's k² is up to 3.1%, with the normal along the lattice's [110].", "In a film that its substrate holds in the plane, the transverse coefficient e₃₁,f, which is the charge on its faces for a stretch in the plane, is up to 0.27 C/m² in size, with the film's normal along (x, y, z) = (0.57, 0.57, 0.59). The harvesting figure e₃₁,f²/ε is up to 0.8 GPa, with the normal along (x, y, z) = (0.57, 0.57, 0.59), where the film's relative permittivity is 10.6.", "In size, the largest longitudinal d is 6.6 pC/N, along (x, y, z) = (0.58, 0.58, 0.58). The largest voltage coefficient g of a plate with electrodes on its faces, which is d over the free crystal's permittivity, both along its normal, is 69.1 mV m/N, along (x, y, z) = (0.58, 0.58, 0.58). The largest shear coefficient of any cut is 12.2 pC/N in size, with the field along a, and the shear in the plane normal to the field. The crystal isn't polar, so an equal pressure on all sides gives no polarisation.", "The electrons' and the atoms' parts largely cancel, so e and the figures that follow from it are rough."]}, "run_times": {"this_property": ["r²SCAN+rVV10 finite-difference Γ-point phonons with their ground state (8 atoms, 200 k-points): 5.2 min on 16 vCPUs (AMD EPYC).", "r²SCAN DFPT permittivity and Born charges with their ground state (8 atoms, 200 k-points, 800-point k-mesh for the field's response in a reduced basis): 7.1 min on 16 vCPUs (AMD EPYC).", "r²SCAN DFPT permittivity and Born charges with their ground state (8 atoms, 800 k-points, 1,920-point k-mesh for the field's response in a reduced basis): 17 min on 32 vCPUs (Intel Xeon).", "r²SCAN+rVV10 single point with Berry-phase polarisation (8 atoms, 8×8×8 k-mesh): 4.9 min on 4 vCPUs (AMD EPYC).", "r²SCAN+rVV10 single point with Berry-phase polarisation, 4 runs (8 atoms, 8×8×8 k-mesh): 50 s to 2.8 min each on 16 vCPUs, summing to 6.0 min.", "Together these used 14 vCPU-hours."]}}